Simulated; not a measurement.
{"material": "amorphous SiO₂", "defect": "Cl in place of O", "method": "These results are calculated by density functional theory, in the hybrid HSE06 unless a key names another functional. The film is modelled by 6 periodic cells, with no surface, which were chosen from 12 for a low energy, a wide gap and few dangling bonds. First the learned potential PET-MAD-S 1.6 quenched them from the melt at about 80 K/ps, with springs to keep hot anions from pairing. r²SCAN then aged each by keeping whichever of over 100 local disturbances lowered it, and r²SCAN+rVV10 relaxed it to zero stress. Plain r²SCAN then relaxed its atoms once more. Each site is a random O atom of a cell. The film only relaxes about the defect, and isn't melted or annealed with it, so an impurity that was there during growth may be bonded otherwise. Our plane-wave PAW DFT code relaxed each charge at fixed volume and spin, first in r²SCAN (500 eV) from distorted starts and from the neighbouring charges' structures, and then in HSE06 (450 eV) from the best of those, at the k-point (¼, ¼, ¼), with Γ too for the band edges. Spin–orbit coupling and zero-point motion are left out. Charged cells have Kumagai and Oba's correction, and vertical levels that of Gake et al., both in our own code, with the film's dielectric constants from perturbation theory in r²SCAN, at Γ in one to three of its cells.", "known_error": "In our tests, mostly on vacancies, H and main-group guests in oxides and nitrides, a site's thermodynamic level in HSE06 moved by 0.05 eV in VASP at the same structures (root mean square), by 0.2 in a cell four times as large, and by 0.2 with 60% more starts, which moved a mean of six sites by 0.1. Most hardly moved, and a few by 1 eV or more. Those starts moved HSE06's vertical levels by 0.4 eV, and formation energies in both HSE06 and r²SCAN by 0.2, apart from two sites in Si₃N₄. Where we compared them, HSE06's gaps of such cells lay from about 1.5 eV under measured ones (SiO₂ and AlN) to about 1 over (Nb₂O₅), so whether a level near an edge is in a real film's gap isn't settled.", "check_against_measurements": "In HSE06, eleven vertical levels in amorphous oxides were 0.9 eV from measured absorption, photoemission and detrapping energies (root mean square), which misses our bar of 0.6, though an absorption also has the attraction that these leave out. The error in a change was 1.2 eV, against 2.1 for predicting none. HSE06's thermodynamic levels in two silicate glasses failed against redox potentials in melts: under 80% of pairs were in order, and changes were worse than predicting none. A melt compensates each charge and these cells don't, and the errors follow the defect's charge, by about 1 eV for each unit.", "warnings": ["Some of these results are doubtful; see the notes after them."], "definitions": "A level is the Fermi level at which two relaxed charges are equal in energy, whatever barrier lies between them. A vertical level keeps the atoms of its first charge, and has no attraction between electron and hole. Each method's edges are its own highest filled and lowest empty levels of the same cell with nothing added. They can be tail states, and they and the film's own traps can lie on the miscoordinated atoms that a fast quench leaves. U is the level at which a charge gains an electron less that at which it loses one. It is given only at sites where every carrier is on or beside the defect, so its mean needn't be the difference of the mean levels. A carrier counts as spread if under about half of it lies in a sphere of 15 atoms' volume. So small a cell can't hold a shallow, hydrogen-like state. A state with no unpaired electron is spin-restricted. Each method has its own state of each charge, which is the lowest that it found, except that one with a spread carrier has to be 0.7 eV lower to count, and one with a carrier trapped elsewhere 0.5 eV. Charges that weren't tried can be lower, as the film itself can trap further carriers. A bond is any contact within 0.45 Å of the covalent radii's sum that no third atom bridges at over 80°. Formation energies have the Fermi level at the method's own valence edge, and exchange atoms with Cl₂ molecules and O₂ molecules. They leave out what the glass itself gained, where undoing the defect shows a gain. An atom's spin or share is that in its Voronoi cell.", "charges_tried": ["+1", "0", "−1"], "site": "4 of 6", "place_angstrom": [7.11, 5.96, 4.76], "bonds_of_the_O_that_was_there_in_r2scan": "Si at 1.61, Si at 1.61 Å", "the_host_cells_atoms_by_number_of_bonds_in_r2scan": {"O": {"2": 72}, "Si": {"4": 36}}, "structure_before_relaxing_made_from_the_r2scan_host": {"lattice_angstrom": [[11.41, 0.223, 0.147], [0.223, 12.046, -0.093], [0.147, -0.094, 12.041]], "positions_angstrom": {"O1": [6.45, 6.72, 9.76], "O2": [2.23, 5.91, 9.3], "O3": [4.02, 2.93, 5.45], "O4": [10.4, 8.56, 7.47], "O5": [5.74, 7.65, 3.22], "O6": [0.32, 7.21, 5.34], "O7": [8.82, 6.35, 10.98], "O8": [1.37, 2.46, 5.57], "O9": [2.19, 7.84, 0.59], "O10": [10.82, 7.59, 9.81], "O11": [8.54, 3.82, 3.38], "O12": [9.56, 9.75, 0.67], "O13": [0.62, 6.13, 2.06], "O14": [2.11, 3.49, 10.1], "O15": [2.99, 0.72, 0.73], "O16": [9.32, 1.79, 11.4], "O17": [7.53, 3.39, 10.34], "O18": [2.1, 5.39, -0.1], "O19": [8.38, 8.29, 9.2], "O20": [4.98, 0.57, 4.84], "O21": [0.73, 9.84, 1.33], "O22": [10.17, 10.09, 9.67], "O23": [11.16, 5.97, 7.54], "O24": [3.62, 11.52, 2.97], "O25": [10.0, 3.88, 6.52], "O26": [7.49, 8.54, 4.92], "O27": [10.43, 8.42, 2.69], "O28": [8.2, 3.86, 0.78], "O29": [3.13, 5.92, 2.19], "O30": [2.86, -0.24, 10.22], "O31": [2.95, 11.1, 7.57], "O32": [11.42, 5.29, 10.76], "O33": [10.65, 7.32, 0.34], "O34": [8.27, 2.16, 5.46], "O35": [7.47, 8.48, 11.68], "O36": [3.11, 10.21, 0.08], "O37": [9.35, 5.94, 2.15], "O38": [6.85, 1.59, 12.06], "O39": [8.44, 2.44, 8.03], "O40": [0.8, 11.22, 8.96], "O41": [5.89, 10.27, 3.75], "O42": [2.76, 7.3, 4.4], "O43": [5.35, 11.64, 11.32], "O44": [9.19, 6.81, 5.99], "O45": [11.1, 11.71, 11.49], "O46": [2.26, 4.69, 4.49], "O47": [6.73, 4.58, 8.16], "O48": [2.59, 4.38, 7.09], "O49": [1.54, 11.88, 5.49], "O50": [7.61, 9.15, 2.22], "O51": [5.39, 0.44, 1.81], "O52": [3.8, 2.08, 2.99], "O53": [6.28, 2.6, 3.87], "O54": [11.81, 1.99, 10.95], "O55": [10.29, 11.2, 2.79], "O56": [11.46, 3.49, 8.66], "O57": [3.84, 10.42, 5.31], "O58": [6.74, 5.4, 2.25], "O59": [1.11, 9.35, 10.81], "O60": [11.14, 1.33, 4.03], "O61": [2.44, 7.03, 6.97], "O62": [10.72, 1.42, 1.46], "O63": [1.68, 9.3, 5.96], "O64": [4.7, 5.42, 4.09], "O65": [1.8, 1.4, 8.53], "O66": [9.22, 4.8, 8.84], "O67": [4.54, 5.96, 8.07], "O68": [8.6, 1.27, 3.06], "O69": [7.46, 11.13, 0.4], "O70": [6.77, 7.05, 7.12], "O71": [10.57, 1.37, 6.57], "Si72": [7.89, 2.45, 3.93], "Si73": [8.23, 4.77, 2.11], "Si74": [3.82, 0.72, 2.11], "Si75": [6.12, 0.23, 0.39], "Si76": [1.97, 6.35, 1.17], "Si77": [8.0, 2.65, 11.69], "Si78": [2.95, 5.78, 7.85], "Si79": [3.76, 11.54, 11.54], "Si80": [0.41, 1.15, 5.37], "Si81": [2.25, 11.88, 8.77], "Si82": [7.95, 3.77, 8.85], "Si83": [1.83, 7.72, 5.65], "Si84": [2.46, 10.69, 6.08], "Si85": [10.61, 7.2, 6.61], "Si86": [1.05, 2.46, 9.49], "Si87": [10.56, 6.99, 1.92], "Si88": [4.66, 11.19, 4.19], "Si89": [10.52, 4.55, 7.9], "Si90": [2.54, 3.59, 5.66], "Si91": [7.95, 9.63, 0.71], "Si92": [9.93, 8.66, 9.0], "Si93": [10.43, 6.55, 10.97], "Si94": [10.15, 0.79, 2.86], "Si95": [11.5, 10.68, 10.33], "Si96": [10.6, 9.87, 1.92], "Si97": [6.05, 6.09, 3.54], "Si98": [10.74, 1.23, 11.89], "Si99": [1.75, 9.32, 0.18], "Si100": [3.17, 5.84, 3.8], "Si101": [6.7, 8.92, 3.54], "Si102": [7.73, 7.46, 10.43], "Si103": [1.66, 4.98, 10.49], "Si104": [4.8, 2.09, 4.31], "Si105": [9.32, 2.41, 6.65], "Si106": [7.63, 7.13, 5.74], "Si107": [6.13, 6.09, 8.27], "Cl108": [7.11, 5.96, 4.76]}}, "gap_in_hse06_ev": 7.47, "gap_in_r2scan_ev": 6.37, "levels": [{"charges": "+1/0", "above_valence_edge_in_hse06_ev": 4.98, "below_conduction_edge_in_hse06_ev": 2.49, "above_valence_edge_in_r2scan_ev": 4.01, "notes_on_hse06": ["Here a carrier lies mainly on the film's atoms beyond the defect's first neighbours at charge 0, in a trap that the film has anyway or that the defect made."]}, {"charges": "0/−1", "above_valence_edge_in_hse06_ev": 5.99, "below_conduction_edge_in_hse06_ev": 1.48, "above_valence_edge_in_r2scan_ev": 5.17, "notes_on_hse06": ["Here a carrier lies mainly on the film's atoms beyond the defect's first neighbours at charge 0 and −1, in a trap that the film has anyway or that the defect made."]}], "states_in_hse06": [{"charge": "+1", "unpaired_electrons": 0, "lowest_of_the_charges_tried_at_fermi_levels": "below 4.98 eV", "formation_energy_in_hse06_ev": 0.73, "formation_energy_in_r2scan_ev": 1.55, "correction_included_in_hse06_ev": 0.5, "bonds_of_the_added_Cl": "Si at 2.14, Si at 2.16 Å", "unpaired_electrons_tried_in_either_method": [0], "starts": {"HSE06": 1, "r²SCAN": 8}, "largest_force_ev_per_angstrom": 0.044, "relaxed_positions_of_atoms_that_moved_over_0.15_angstrom": {"O4": [10.51, 8.65, 7.57], "O11": [8.52, 3.74, 3.23], "O28": [8.22, 3.89, 0.63], "O44": [9.16, 7.0, 6.2], "O70": [6.65, 7.22, 7.22], "Si85": [10.66, 7.27, 6.73], "Si97": [5.94, 6.04, 3.34], "Si106": [7.64, 7.36, 5.99], "Cl108": [7.23, 5.5, 5.0]}}, {"charge": "0", "unpaired_electrons": 1, "carriers": "some trapped elsewhere in the film", "lowest_of_the_charges_tried_at_fermi_levels": "above 4.98 eV and below 5.99 eV", "formation_energy_in_hse06_ev": 5.72, "formation_energy_in_r2scan_ev": 5.55, "bonds_of_the_added_Cl": "Si at 2.01 Å", "atoms_with_most_spin": [{"atom": "Si97", "spin": 0.69, "from_the_added_atom_angstrom": 3.6, "bonds": "O at 1.62, O at 1.64, O at 1.66 Å"}], "other_minima": [{"uncorrected_energy_over_this_in_hse06_ev": 0.05, "unpaired_electrons": 1}], "unpaired_electrons_tried_in_either_method": [1], "starts": {"HSE06": 3, "r²SCAN": 18}, "largest_force_ev_per_angstrom": 0.026, "relaxed_positions_of_atoms_that_moved_over_0.15_angstrom": {"O4": [10.25, 8.59, 7.45], "O5": [5.48, 7.79, 2.53], "O9": [2.23, 7.8, 0.42], "O11": [8.61, 3.71, 3.3], "O16": [9.26, 1.7, 11.64], "O17": [7.6, 3.26, 10.34], "O23": [11.03, 6.03, 7.46], "O26": [7.03, 7.94, 4.67], "O37": [9.55, 5.81, 2.1], "O41": [5.84, 10.11, 3.82], "O44": [9.1, 6.93, 5.83], "O46": [2.42, 4.71, 4.51], "O47": [6.64, 4.58, 8.36], "O51": [5.37, 0.29, 1.82], "O53": [6.35, 2.44, 3.79], "O54": [11.67, 2.03, 10.89], "O55": [10.47, 11.17, 2.85], "O58": [7.04, 5.68, 2.44], "O62": [10.88, 1.36, 1.48], "O64": [4.8, 5.69, 3.85], "O68": [8.71, 1.18, 3.01], "Si97": [5.49, 6.16, 2.41], "Si101": [6.51, 8.73, 3.34], "Si106": [7.49, 6.88, 5.79], "Cl108": [7.02, 4.96, 5.42]}}, {"charge": "−1", "unpaired_electrons": 0, "carriers": "some trapped elsewhere in the film", "lowest_of_the_charges_tried_at_fermi_levels": "above 5.99 eV", "formation_energy_in_hse06_ev": 11.7, "formation_energy_in_r2scan_ev": 10.72, "correction_included_in_hse06_ev": 0.48, "bonds_of_the_added_Cl": "Si at 2.01 Å", "trapped_pairs": [{"what": "a pair of electrons", "mainly_on": [{"atom": "Si97", "share": 0.65, "from_the_added_atom_angstrom": 3.8, "bonds": "O at 1.70, O at 1.74, O at 1.77 Å"}]}], "unpaired_electrons_tried_in_either_method": [0, 2], "starts": {"HSE06": 1, "r²SCAN": 23}, "largest_force_ev_per_angstrom": 0.044, "relaxed_positions_of_atoms_that_moved_over_0.15_angstrom": {"O2": [2.53, 5.76, 9.49], "O4": [10.16, 8.58, 7.36], "O5": [5.37, 7.86, 2.61], "O6": [0.4, 7.36, 5.41], "O7": [8.91, 6.31, 10.86], "O9": [1.99, 7.73, 0.24], "O11": [8.54, 3.76, 3.16], "O12": [9.51, 9.92, 0.78], "O13": [0.47, 6.0, 1.75], "O14": [2.06, 3.41, 10.31], "O15": [2.91, 0.57, 0.86], "O16": [9.19, 1.78, 11.82], "O17": [7.6, 3.16, 10.26], "O18": [2.33, 5.25, 0.1], "O22": [10.12, 10.15, 9.51], "O23": [11.01, 6.06, 7.46], "O24": [3.65, 11.4, 3.1], "O26": [7.09, 7.98, 4.68], "O28": [7.8, 3.97, 0.7], "O29": [2.68, 6.63, 2.53], "O30": [2.63, -0.08, 10.36], "O31": [3.05, 11.26, 7.71], "O32": [11.62, 5.48, 10.88], "O33": [10.51, 7.56, 0.25], "O34": [8.41, 2.16, 5.32], "O35": [7.55, 8.37, 11.78], "O36": [3.04, 10.12, -0.04], "O37": [9.38, 5.87, 1.92], "O38": [6.68, 1.54, 12.03], "O40": [0.74, 11.31, 8.85], "O41": [5.91, 10.15, 3.92], "O42": [3.02, 7.36, 4.91], "O43": [5.21, 11.64, 11.26], "O44": [9.19, 6.87, 5.69], "O45": [11.0, 11.75, 11.37], "O46": [2.39, 4.82, 4.58], "O47": [6.65, 4.54, 8.3], "O48": [2.76, 4.39, 7.13], "O51": [5.35, 0.25, 1.79], "O53": [6.36, 2.41, 3.77], "O54": [11.54, 2.09, 10.88], "O55": [10.49, 11.15, 2.91], "O56": [11.53, 3.71, 8.68], "O57": [3.9, 10.42, 5.48], "O58": [6.92, 5.8, 2.41], "O59": [1.03, 9.43, 10.66], "O60": [11.3, 1.34, 4.04], "O61": [2.23, 7.02, 7.33], "O62": [10.93, 1.29, 1.47], "O63": [1.75, 9.36, 6.29], "O64": [4.7, 5.61, 3.59], "O67": [4.62, 6.11, 7.98], "O68": [8.77, 1.21, 3.0], "O69": [7.33, 11.04, 0.27], "O70": [6.97, 7.03, 7.23], "Si72": [7.98, 2.4, 3.79], "Si73": [8.12, 4.86, 2.03], "Si74": [3.81, 0.57, 2.2], "Si77": [7.85, 2.62, 11.75], "Si81": [2.18, 12.01, 8.82], "Si83": [1.88, 7.78, 5.96], "Si84": [2.54, 10.75, 6.25], "Si85": [10.53, 7.27, 6.48], "Si87": [10.5, 7.0, 1.77], "Si88": [4.72, 11.11, 4.31], "Si90": [2.69, 3.65, 5.66], "Si94": [10.33, 0.73, 2.88], "Si95": [11.43, 10.75, 10.2], "Si97": [5.32, 6.21, 2.05], "Si99": [1.66, 9.28, 0.02], "Si100": [3.23, 6.07, 3.93], "Si101": [6.46, 8.72, 3.36], "Si103": [1.83, 4.95, 10.69], "Si106": [7.56, 6.86, 5.72], "Cl108": [6.95, 4.99, 5.32]}}], "notes_on_the_results": {"warnings": ["HSE06 often shares a hole between two O in silica, as at five of our six sites of Al there, where spin resonance finds it on one."]}}